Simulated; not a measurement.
{"formula": "Ti3S4", "space_group": "P6_3/m", "property": "relaxed structure and formation energy", "method": {"name": "r²SCAN", "program": "dft", "known_error": "On compounds other than oxides and halides in our tests, it missed measured formation enthalpies by 0.06 eV per atom and volumes by 1.6% on average. Its competing phases and elements may have used any of our builds. Put on one zero, their energies agreed within 0.13 meV per atom in nine of ten, but about one magnetic run in fifty ended in another state."}, "notes": ["A learned potential took the relaxation's first steps, and DFT finished it. No distortion of lower symmetry was looked for, except any that an order of spins or orbitals brings, so the crystal may be unstable against one.", "The hull is built from a list of measured and predicted phases of these elements, in the same method. Most of those were relaxed by a learned potential and then loosely by DFT, which in a few left the potential's cell as it was.", "In our tests the cohesive energies of 22 transition metals missed by 0.4 eV per atom on average, and a compound carries its elements' errors in proportion.", "The states at the Fermi level are averaged over about 0.1 eV.", "A label such as S1 counts that element's sites, in the structure's order.", "The formation energy is relative to ω-Ti (lower in r²SCAN than its usual form) and orthorhombic S₈."], "values": {"formation_energy_eV_per_atom": -1.663, "energy_above_hull_meV_per_atom": 0, "cohesive_energy_eV_per_atom": 5.36, "band_gap_eV": 0.0, "states_at_fermi_level_per_eV_per_atom": 0.27, "unenhanced_sommerfeld_coefficient_mJ_per_K2_per_mol_of_atoms": 0.63, "density_g_per_cm3": 3.4, "volume_Å3_per_atom": 18.95, "magnetic_order": "none", "dimensions_of_bonding": 3, "is_polar": false, "nearest_neighbours_Å": {"Ti–S": 2.41}, "neighbours": {"Ti": "6 S at 2.41 to 2.51 Å and 4 Ti (2 at 3.13 and 2 at 3.17 Å) [TiS₆ octahedron, angles 83 to 99°]", "S1": "6 Ti at 2.48 Å", "S2": "4 Ti (2 at 2.41, 1 at 2.44 and 1 at 2.51 Å)"}, "lowest_mixture_of_other_formulas": [{"formula": "Ti2S3", "space_group": "Cc", "share_of_atoms": 0.714, "formation_energy_eV_per_atom": -1.641, "structure_is_by_analogy": true}, {"formula": "TiS", "space_group": "P-6m2", "share_of_atoms": 0.286, "formation_energy_eV_per_atom": -1.651, "structure_is_from": "the Materials Project"}], "energy_above_that_mixture_meV_per_atom": -19}, "measured": ["Measured on Ti3S4 (R-3m): density 3.82 g/cm³ (X-ray density, X-ray powder diffraction).", "Measured on Ti3S4 (phase not stated): density 3.75 g/cm³."], "structure": {"cell": {"a": 9.475, "c": 3.412}, "sites": [["Ti", "6h", 0.4867, 0.1337, 0.25], ["S", "2c", "1/3", "2/3", 0.25], ["S", "6h", 0.3578, 0.3091, 0.25]], "relaxed_in": "r²SCAN", "before_relaxation": {"source": "a guess, made by putting other elements into another crystal's structure, and relaxing or resizing it with learned potentials", "space_group": "P6_3/m", "cell": {"a": 9.476, "c": 3.424}, "sites": [["Ti", "6h", 0.4877, 0.1328, 0.25], ["S", "2c", "1/3", "2/3", 0.25], ["S", "6h", 0.3553, 0.3076, 0.25]]}}, "notes_on_the_results": {"notes": ["Through its 6 S, Ti shares faces with 2 Ti, edges with 4 Ti, and corners with 8 Ti (Ti–S–Ti 130 to 137°).", "Only estimates put some other structures of this formula higher, so one may still be lower. They rest partly on a stored DFT result in the DFT code's r²SCAN+rVV10, shifted by a fit to the scale of the DFT code's r²SCAN, and partly on a structure that a learned potential relaxed, and DFT didn't. The nearest are in space groups C2/m and Cmmm, and are estimated to lie about 45 and 70 meV per atom higher.", "The relaxed crystal is itself among the listed phases, one built by analogy with a form of Ti₃Se₄.", "No lower state came from starting with parallel spins.", "It has no gap, as the valence and conduction bands overlap, by at least 0.46 eV."]}, "run_times": {"relaxation_and_ground_state": ["The learned potential PET-MAD, first guess at the structure, which DFT may not use (14 atoms): 10 s on 4 vCPUs (AMD EPYC).", "r²SCAN single point, 4 runs (14 atoms): from 7 s (160 k-points, light settings) to 32 s (63 k-points, spin-polarised) on 4 vCPUs (AMD EPYC), summing to 67 s.", "r²SCAN single point (14 atoms, 405 k-points): 6 s on 16 vCPUs (AMD EPYC).", "r²SCAN relaxation (14 atoms, 176 k-points, 5 steps): 5 s on 16 vCPUs (AMD EPYC).", "r²SCAN single point with band energies, 3 runs (14 atoms, 300 k-points): from 8 s (bands at 40 k-points) to 20 s (bands at 367 k-points) on 16 vCPUs (AMD EPYC), summing to 38 s.", "Together these used 18 vCPU-minutes."]}}